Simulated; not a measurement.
{"formula": "LuBiO4", "space_group": "P2/c", "property": "quasiparticle band gap", "method": {"name": "G₀W₀ from r²SCAN with the DFT code's correction for the incomplete basis and the self-energy's off-diagonal terms, without phonons or spin–orbit coupling, but for the values that name the coupling", "program": "The DFT code, with the basis correction and the off-diagonal terms from", "known_error": "In our tests on 3 compounds of Lu, G₀W₀ from r²SCAN with the basis correction and the self-energy's diagonal alone was 0.5 eV (8%) wider than the one measured band gap, of 5.79 eV. It lay from 0 to 0.12 eV below the 2 measured optical gaps, which excitons can lower, and differed from them by 4% in the median. Spin–orbit coupling was included in 2 of those tests. This record also has the off-diagonal terms, which usually narrow the gaps of Lu's oxides. With them and with spin–orbit coupling, in one compound of Lu, G₀W₀ from r²SCAN was 0.1 eV (1%) wider than the one measured band gap, of 5.79 eV. In our tests on nine simple compounds of Tl, Pb or Bi, with an extrapolated basis, G₀W₀ from r²SCAN was 0.3 eV too wide on average with spin–orbit coupling."}, "notes": ["For the gap with spin–orbit coupling, each band edge is moved as the coupling moves it in r²SCAN.", "r²SCAN puts lutetium's filled 4f level too high, so the change that the coupling makes there may be far too large.", "Excitons absorb light below this gap: by some tens of meV in a covalent semiconductor, by up to several tenths of an eV in an oxide, and by 1 to 4 eV where molecular ions or separate groups, such as NO₂⁻ or VO₄³⁻, hold them.", "Coordinates of k are in the reciprocal axes of the conventional cell."], "caution": "Some of these results are doubtful; see the notes after them.", "values": {"band_gap_eV": 2.04, "gap_type": "indirect, but nearly direct", "valence_top_at": "zone-boundary point k = (0, 0.5, 0)", "conduction_bottom_at": "Γ", "least_direct_gap_eV": 2.09, "least_direct_gap_at": "Γ", "numerical_error_eV": 0.25, "quasiparticle_weight_at_valence_top": 0.71, "quasiparticle_weight_at_conduction_bottom": 0.76, "gap_between_the_same_states_in_r²SCAN_eV": 0.97, "gap_between_the_same_states_with_bare_exchange_eV": 9.4, "band_gap_with_spin_orbit_eV": 2.04, "least_direct_gap_with_spin_orbit_eV": 2.05}, "structure": {"cell": {"a": 5.184, "b": 5.415, "c": 5.404, "beta": 92.38}, "sites": [["Lu", "2e", 0, 0.2413, 0.25], ["Bi", "2f", 0.5, 0.7318, 0.25], ["O", "4g", 0.2424, 0.0502, 0.5575], ["O", "4g", 0.2463, 0.4542, -0.0341]], "relaxed_in": "r²SCAN", "starting_structure": "a calculated one, made by putting other elements into a structure from the Materials Project or the Crystallography Open Database and relaxing it with the learned potential PET-OMat"}, "ground_state": {"method": "r²SCAN", "program": "dft", "energy_above_hull_meV_per_atom": 0, "band_gap_eV": 0.97, "band_gap_with_spin_orbit_eV": 0.94, "magnetic_order": "none"}, "notes_on_the_results": {"notes": ["Other k-points, in another valley or along a flat band, lie so near an edge in energy that whether the gap is direct is too close to tell. Taken at face value, the valence band is 0.03 eV lower at a point near k = (0, 0.25, 0) than at the zone-boundary point k = (0, 0.5, 0).", "On 96 k-points, with the screening and the empty bands cut off at 100 eV, G₀W₀'s gap is an unconverged 2.06 eV between the two states that form the edges with the basis correction, but before the bands mix. Extrapolating the mesh, from 32 and 96 points, changes that by +0.02 eV. The DFT code's own correction for the incomplete basis, taken from two further runs on that finer mesh, one without it and one with it and with the program's own choice of bands and screening cutoff, changes it by +0.07 eV. The self-energy's off-diagonal terms, which let the bands mix, are from one more run on that mesh, and change the gap by −0.10 eV. The numerical error is about ±0.25 eV, mostly from the basis. The basis's share of that error isn't measured for this crystal, but is taken as 40% of the correction, and at least 0.25 eV. That of the mixing isn't estimated, and is left out.", "G₀W₀ more than doubles r²SCAN's gap, so it depends more than usual on that start. In our tests on 14 such crystals (with an extrapolated basis), a start from HSE06 gave 0.1 to 1.3 eV more, with a median of 0.45.", "Where r²SCAN mixes Lu's filled 4f levels into the valence top, the off-diagonal terms can undo part of that and raise the top, though no second code has checked by how much.", "The weights Z, the gaps between the same states and any remark on the bands' order are for the states before they mix.", "The compact f levels of Lu converge very slowly with the basis in GW, so where they form a band edge, the gap rests on the DFT code's correction for that basis, and may be off by a few tenths of an eV. Its accuracy isn't established for Lu, where the error may be larger.", "With the coupling, r²SCAN's least direct gap is 0.97 eV. Its bands are taken not to be inverted, since the states on the gap's two sides don't exchange their weights on the elements.", "The quasiparticle equation is linearised, but for the off-diagonal terms' effect, which is the difference between its roots with and without them. The weights Z are from the runs without the basis correction.", "The DFT code gives the quasiparticle levels and their correction for the basis, and our own scripts extrapolate them in k-points and interpolate them onto a denser mesh of k-points."]}, "run_times": {"this_property": ["G₀W₀@r²SCAN quasiparticle energies with their ground state (12 atoms, 32 k-points, 408 bands, 100 eV screening cutoff): 59 s on 4 vCPUs (Intel Xeon).", "G₀W₀@r²SCAN quasiparticle energies with their ground state (12 atoms, 96 k-points, 408 bands, 100 eV screening cutoff): 66 s on 16 vCPUs (AMD EPYC).", "r²SCAN single point with band energies, 3 runs (12 atoms): from 8 s (96 k-points, bands at 9 k-points) to 17 s (150 k-points, bands at 28 k-points) on 4 vCPUs (Intel Xeon), summing to 36 s.", "G₀W₀@r²SCAN quasiparticle energies without the basis correction, with their ground state (12 atoms, 96 k-points, 408 bands, 100 eV screening cutoff): 2.8 min on 4 vCPUs (Intel Xeon).", "G₀W₀@r²SCAN quasiparticle energies with the basis correction, with their ground state (12 atoms, 96 k-points, 282 bands, 100 eV screening cutoff): 3.1 min on 4 vCPUs (Intel Xeon).", "G₀W₀@r²SCAN quasiparticle energies with the basis correction and off-diagonal terms, with their ground state (12 atoms, 96 k-points, 282 bands, 100 eV screening cutoff): 8.3 min on 4 vCPUs (Intel Xeon).", "r²SCAN+SOC single point with band energies, 2 runs (12 atoms, 96 k-points): 17 s (bands at 9 k-points) and 18 s (with a search for the band edges over many further k-points) on 16 vCPUs (AMD EPYC).", "Together these used 90 vCPU-minutes."]}}